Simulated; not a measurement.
{"formula": "CsK2CuS2", "space_group": "Pnnm", "property": "orbital make-up of the electronic states", "method": {"name": "r²SCAN+rVV10, with Löwdin's projections of the states", "program": "our DFT code", "known_error": "In our tests on 61 crystals, our DFT code and VASP agreed within 0.05 eV on a centre and 1 point on a share nine times in ten, but another choice of orbitals often changes a share by 10 to 60% of itself, and typically moves a centre by 0.1 eV, or by 0.3 for an early metal's d and 0.7 for a metal's p."}, "notes": ["Our DFT code projects the states on free atoms' orbitals, made orthogonal by Löwdin's method, and our own script averages over energy, so counts and shares are approximate.", "A shell's centre is the mean energy of the middle 80% of its filled states, over all its element's atoms, and its marks are the means around their 10% and 90% points. Its count includes its share of the bonds, so a formally empty shell has one too.", "Energies are from the valence-band top, and states are counted down to −12 eV, or −17 for Cs 5p, K 3p and S 3p. A shell may have gaps between its marks, so its centre is a mean and needn't be a level. Weight in a distant band can pull a mark far out, and the centre too.", "The shares of the highest filled and the lowest empty state are means over any states that are degenerate with them. Those within 0.3 eV can differ, since a flatter band nearby can outweigh that state.", "The empty d shell of Cs isn't projected on, so the other atoms' shares take in part of that weight.", "These states are calculated without spin–orbit coupling, which would split Cs 5p.", "The remaining notes are on the crystal's structure and ground state.", "r²SCAN+rVV10 puts Cu's and Ag's filled d levels too high, so such a compound's gap is typically 0.6 to 1.1 eV too narrow, and can close."], "caution": "Some of these results are doubtful; see the notes after them.", "values": {"filled_shells": {"Cs 5p": {"electrons_per_atom": 6.0, "centre_eV": -8.78, "lower_mark_eV": -8.9, "upper_mark_eV": -8.7}, "K 3p": {"electrons_per_atom": 6.0, "centre_eV": -13.91, "lower_mark_eV": -14.0, "upper_mark_eV": -13.8}, "Cu 3d": {"electrons_per_atom": 9.8, "centre_eV": -1.46, "lower_mark_eV": -2.7, "upper_mark_eV": -0.3}, "S 3p": {"electrons_per_atom": 5.3, "centre_eV": -1.65, "lower_mark_eV": -3.2, "upper_mark_eV": -0.2}}, "shares_within_0.3_eV_of_the_valence_band_top_percent": {"S 3p": 55, "Cu 3d": 40, "the rest": 5}, "shares_within_0.3_eV_of_the_conduction_band_bottom_percent": {"S 3p": 6, "Cu 3d": 4, "the rest": 90}, "shares_of_the_highest_filled_state_percent": {"S 3p": 59, "Cu 3d": 37, "the rest": 4}, "shares_of_the_lowest_empty_state_percent": {"Cu 3d": 11, "S 3p": 7, "the rest": 81}}, "structure": {"cell": {"a": 7.81, "b": 8.174, "c": 5.689}, "sites": [["Cs", "2a", 0, 0, 0], ["K", "4g", 0.3932, 0.2405, 0], ["Cu", "2c", 0, 0.5, 0], ["S", "4g", 0.2425, 0.6149, 0]], "relaxed_in": "r²SCAN+rVV10", "starting_structure": "a calculated one from the Alexandria database"}, "ground_state": {"method": "r²SCAN+rVV10", "program": "our DFT code", "energy_above_hull_meV_per_atom": 4, "magnetic_order": "none"}, "notes_on_the_results": {"notes": ["The highest energy at which Cs 5p holds most of the states is −8.64 eV, and the next band begins 4.85 eV above that. The highest energy at which K 3p holds most of the states is −13.84 eV, and the next band begins 2.00 eV above that.", "The rest of the states lies in shells that aren't named, such as most elements' outer s, or in no orbital, as between the atoms. At the conduction-band bottom it is so large that the named shells are a poor description. Most metals' empty p shells aren't projected on, so their neighbours' counts and shares take in part of that weight."]}, "run_times": {"this_property": ["Our DFT code, r²SCAN+rVV10 single point with density of states (12 atoms, 60 k-points, 490-point k-mesh for the density of states): 20 s on 16 vCPUs (Intel Xeon)."]}}